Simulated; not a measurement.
{"formula": "Ba12Sr3Ca", "space_group": "P4/mmm", "property": "magnetic ground state among collinear orders", "method": {"name": "r²SCAN", "program": "dft", "known_error": "On metals with no moment on V to Ni or in an f shell in our tests, it told rightly whether a magnet has a net moment or is an antiferromagnet in 4 of 7, gave moments to 7 of 18 that have no magnetic order, and made weak magnets' moments several times too large. Its competing phases and elements may have used any of our builds. Put on one zero, their energies agreed within 0.13 meV per atom in nine of ten, but about one magnetic run in fifty ended in another state."}, "notes": ["The moments are spins alone, and a site's is that within a sphere whose radius is about 0.4 of its atom's shortest bond.", "A label such as Ba4 counts that element's sites, in the structure's order.", "The polarisation is averaged over about 0.1 eV."], "caution": "Some of these results are doubtful; see the notes after them.", "values": {"magnetic_order": "ferromagnetic", "kind_of_order_is_decided_in_this_method": false, "net_moment_μB_per_formula_unit": 0.82, "magnetisation_T": 0.009, "site_moments_μB": {"Ba4": 0.03, "Sr2": 0.03, "Ca": 0.04}, "spin_polarisation_at_fermi_level_percent": 25, "list_of_orders": [{"order": "parallel spins", "energy_meV_per_magnetic_atom": 0}, {"order": "no moments", "energy_meV_per_magnetic_atom": 24}]}, "structure": {"cell": {"a": 7.047, "c": 20.582}, "sites": [["Ba", "1a", 0, 0, 0], ["Ba", "1b", 0, 0, 0.5], ["Ba", "2g", 0, 0, 0.252], ["Ba", "4i", 0, 0.5, 0.1262], ["Ba", "4i", 0, 0.5, 0.3789], ["Sr", "1c", 0.5, 0.5, 0], ["Sr", "2h", 0.5, 0.5, 0.2526], ["Ca", "1d", 0.5, 0.5, 0.5]], "relaxed_in": "r²SCAN", "starting_structure": "a calculated one from the Alexandria database"}, "ground_state": {"method": "r²SCAN", "program": "dft", "energy_above_hull_meV_per_atom": 11}, "notes_on_the_results": {"notes": ["By their coarse meshes of k-points, the list's energies can be several meV off.", "The magnetic order is undecided, since no order with opposed spins was tried. The values are for parallel spins. DFT often gives a metal weak moments that the real one lacks, so this one's may not be real.", "This is the lowest state found from two collinear starts. The list's distances and energies, per magnetic atom, are from rougher runs with fewer k-points, on the structure relaxed from parallel spins. With the two compared states relaxed and with the full k-points, the best other state lies 19.6 meV per magnetic atom higher. The atoms that count as magnetic here are 11/12 of the Ba, all of the Sr and all of the Ca."]}}